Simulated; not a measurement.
{"formula": "CaMn2O4", "space_group": "P-1", "property": "Bader charges", "method": {"name": "r²SCAN+U (U = 1.7 eV on Mn), with Bader's analysis of the density", "program": "our DFT code", "known_error": "In our tests on over 100 crystals, our DFT code's and VASP's mean charges of an element differed by 0.01 e in the median, and by about 0.3 e at most, in perchlorates, where our DFT code's match a calculation with all the electrons."}, "notes": ["A Bader charge is not an oxidation state: in a salt it's usually smaller, and in an alloy it also counts how the atoms share the space.", "Our own script averages the atoms' charges, and gives any maximum of the density on a bond between two like atoms of a non-metal or metalloid to those atoms.", "The remaining notes are on the crystal's structure and ground state.", "In our tests on oxides, the gap in r²SCAN with a U missed measured ones by 0.5 eV on average, and was about as often too wide as too narrow.", "r²SCAN+U can choose the wrong magnetic order, or give one to a crystal that really has none."], "structure": {"cell": {"a": 3.283, "b": 4.982, "c": 5.858, "alpha": 68.21, "beta": 80.29, "gamma": 82.44}, "sites": [["Ca", "1a", 0, 0, 0], ["Mn", "2i", 0.3056, 0.2812, 0.461], ["O", "2i", 0.1443, 0.4715, 0.6983], ["O", "2i", 0.4064, 0.0223, 0.285]], "relaxed_in": "r²SCAN+U (U = 1.7 eV on Mn)", "starting_structure": "a calculated one from the Alexandria database"}, "values": {"mean_charges_e": {"Ca": 1.61, "Mn": 1.76, "O": -1.28}, "mean_basin_volumes_Å3": {"Ca": 12.2, "Mn": 8.6, "O": 14.5}}, "ground_state": {"method": "r²SCAN+U", "program": "our DFT code", "energy_above_hull_meV_per_atom": 65, "magnetic_order": "antiferromagnetic"}, "repeats": [{"of": "Bader's analysis", "report": ["The program critic2 divided VASP's r²SCAN+U density of our DFT code's structure among the atoms by Bader's method.", "VASP can't search for the lowest filling of the d orbitals, so it was started from the one that our DFT code found, and kept that.", "Bader charges, in e, as each element's mean: Ca +1.60, Mn +1.76 and O −1.28."]}], "notes_on_the_results": {"notes": ["The remaining notes are on the crystal's structure and ground state.", "The crystal lies 65 meV per atom above another structure of this formula, a measured one (COD 9012372) in space group Pbcm."]}, "run_times": {"this_property": ["Our DFT code, r²SCAN+U single point with Bader charges (7 atoms, 462 k-points, spin-polarised): 27 s on 16 vCPUs (AMD EPYC)."]}}